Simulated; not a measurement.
{"material": "amorphous Ge₃₅Sb₃₄Se₃₁", "family": "selector and phase-change alloys", "design": {"base": "Sb", "second": "Se", "second_percent": 31, "third": "Ge", "third_percent": 35, "fourth": null, "fourth_percent": 0}, "nominal_atomic_percent": {"Ge": 35.0, "Sb": 34.0, "Se": 31.0}, "method": "One cell of this glass, which learned potentials quenched from the melt and DFT then relaxed. One cell's values scatter about the glass's. The melts were cooled under a load, which was chosen to bring six trial glasses near their measured densities. So fast a quench leaves more disorder than a real glass has, and the composition may really crystallise or unmix. VASP then calculated the cells in r²SCAN+rVV10 at one k-point, without spin. A cell counts as relaxed if no force is over 0.15 eV/Å. A learned potential proposes how the ions follow a strain or a field, and directions in which it slides are pinned. That can leave one cell's modulus a fifth too high. The moduli are Voigt's averages, an upper bound. Neighbours are counted within 0.4 Å of the sum of their covalent radii but not across four-membered rings, and their means are over the atoms. The mean bond length averages each kind of bond's median. The formation energy is from the elements' crystals and molecules, whose runs had their own cutoff and k-meshes, with no correction. The electrons' responses are plain r²SCAN's. The spectrum is of independent electrons on a finer mesh, with the empty bands raised by HSE06's shift. Tauc's line is fitted where α is 100,000 to 400,000 per cm. The index is at 1550 nm, from that spectrum alone. The index leaves out the defects' absorption, below the Tauc gap or under 0.25 eV in r²SCAN. A nearly gapless cell's index can be a fifth from the others'.", "check_against_measurements": {"summary": "Against measurements on chalcogenide films and glasses, this method's mean error, and its root-mean-square error in a change, were: density 3% low and 4% (32 cases, and 1 with no value); Young's modulus 14% low and 20% (32 cases); index 7% high and 11% (18 cases); dielectric constant κ 4% high and 24% (8 cases, and 2 with no value); Tauc gap 22% low and 29% (27 cases). Over amorphous materials of all sorts, they were 1% high and 2% for 50 bond lengths, and 1% high and 13% for 53 coordination numbers. Between like materials the Tauc gap did no better than predicting no change. There were too few cases to judge dielectric constant κ. No formation energy or thermal conductivity was compared.", "properties": {"density": {"bar": "met", "least_change_taken_as_resolved": "10%"}, "Young's modulus": {"bar": "missed, with an error in a change of 20%, against a bar of 13% and 44% for predicting no change", "least_change_taken_as_resolved": "22%"}, "refractive index": {"bar": "missed, with an error in a change of 11%, against a bar of 3.5% and 22% for predicting no change", "least_change_taken_as_resolved": "13%"}, "mean bond length": {"bar": "missed, with an error in a change of 2.7% among films, against a bar of 2% and 22% for predicting no change", "least_change_taken_as_resolved": "4%"}, "mean coordination number": {"bar": "missed, with an error in a change of 13% (15% among films), against a bar of 10% and 69% for predicting no change", "least_change_taken_as_resolved": "17%"}}, "failed": {"Tauc gap, between like materials": "an error in a change of 29%, against a bar of 9% and 24% for predicting no change"}}, "atoms_in_the_cell": {"Ge": 35, "Sb": 34, "Se": 31}, "density_g_per_cm3": 5.446, "youngs_modulus_gpa": 38.054, "mean_coordination": 3.1, "mean_bond_length_angstrom": 2.622, "formation_energy_ev_per_atom": -0.014, "bulk_modulus_gpa": 27.299, "shear_modulus_gpa": 15.01, "failures": [], "structure_from_the_learned_potential": {"cubic_cell_side_angstrom": 14.02, "positions_angstrom": {"Ge": [[7.351, 8.349, 3.496], [11.368, 2.143, 8.489], [1.722, 1.711, 4.388], [4.711, 6.045, 9.179], [2.12, 4.101, 3.995], [4.064, 13.041, 4.696], [1.613, 11.168, 2.17], [1.172, 5.373, 7.952], [5.286, 7.817, 12.758], [6.858, 8.713, 7.724], [10.834, 11.217, 1.156], [5.08, 11.258, 11.118], [6.641, 1.715, 1.268], [11.8, 7.063, 6.208], [7.135, 6.354, 8.519], [2.458, 0.818, 2.2], [8.126, 5.238, 13.082], [4.552, 5.704, 11.622], [12.175, 4.172, 3.016], [4.184, 9.075, 4.713], [11.874, 9.944, 7.534], [7.485, 10.802, 10.783], [13.225, 4.984, 6.468], [7.517, 8.606, 11.906], [11.384, 12.371, 6.901], [13.373, 0.905, 4.785], [7.492, 4.569, 3.023], [8.574, 12.602, 12.231], [10.394, 6.788, 4.132], [12.288, 2.671, 6.285], [4.645, 8.51, 1.235], [6.477, 12.803, 7.7], [0.28, 10.87, 13.34], [4.405, 12.677, 9.185], [7.325, 2.308, 11.121]], "Sb": [[12.065, 8.757, 1.252], [9.715, 3.333, 11.802], [6.995, 2.898, 8.549], [2.408, 13.929, 12.679], [10.846, 5.893, 1.438], [1.398, 0.354, 8.387], [3.293, 4.647, 1.652], [13.517, 13.27, 10.296], [8.711, 5.061, 5.329], [3.434, 3.891, 8.13], [8.301, 10.911, 8.227], [10.746, 0.533, 12.75], [13.303, 8.372, 12.722], [8.185, 0.746, 7.116], [11.103, 9.52, 11.208], [8.196, 11.474, 0.689], [0.04, 5.728, 4.05], [11.999, 12.763, 3.059], [1.081, 5.968, 0.218], [3.107, 8.187, 8.806], [10.372, 2.845, 4.474], [0.603, 13.324, 1.044], [12.26, 5.427, 10.879], [10.253, 13.788, 8.949], [13.474, 3.013, 9.833], [2.071, 4.726, 11.872], [12.771, 4.363, 13.588], [10.68, 0.983, 1.739], [9.608, 4.11, 8.978], [0.746, 6.705, 10.269], [4.009, 5.11, 5.58], [4.819, 12.418, 13.528], [13.513, 1.459, 12.229], [11.831, 11.827, 12.795]], "Se": [[13.303, 8.913, 5.944], [8.2, 13.915, 2.144], [8.65, 3.511, 1.166], [3.607, 0.759, 10.049], [5.957, 3.89, 12.537], [1.441, 11.796, 11.351], [3.237, 7.511, 2.881], [13.664, 13.033, 6.432], [3.786, 9.178, 11.422], [5.845, 10.082, 2.794], [10.332, 8.108, 7.847], [5.875, 2.917, 3.398], [9.524, 9.051, 3.916], [2.495, 12.032, 7.934], [6.613, 0.059, 11.832], [13.341, 2.423, 1.919], [4.548, 13.655, 2.47], [4.747, 9.838, 7.736], [6.392, 7.568, 5.507], [9.029, 8.877, 13.682], [8.307, 6.705, 10.693], [10.084, 12.614, 4.929], [2.337, 7.052, 6.354], [13.137, 9.983, 9.533], [3.54, 1.021, 5.85], [6.93, 6.661, 1.871], [6.08, 12.075, 5.425], [3.14, 2.274, 0.468], [0.216, 9.273, 2.622], [2.331, 11.364, 4.513], [3.146, 10.364, 0.444]]}}, "structure_relaxed_by_dft": {"cubic_cell_side_angstrom": 14.067, "positions_angstrom": {"Ge": [[7.368, 8.298, 3.44], [11.438, 2.166, 8.413], [1.815, 1.712, 4.407], [4.543, 6.213, 9.25], [2.111, 4.14, 4.04], [4.243, 13.133, 4.65], [1.628, 11.326, 2.253], [0.885, 4.78, 8.435], [5.261, 7.969, 12.824], [6.808, 8.742, 7.716], [11.075, 11.229, 1.117], [5.115, 11.324, 11.04], [6.439, 1.425, 1.521], [11.823, 7.079, 6.383], [6.959, 6.379, 8.574], [2.459, 0.862, 2.158], [8.004, 5.258, 12.865], [4.447, 5.854, 11.691], [12.179, 4.05, 3.112], [4.155, 8.968, 4.812], [11.953, 9.979, 7.692], [7.543, 10.887, 10.787], [13.29, 5.016, 6.599], [7.527, 8.723, 11.994], [11.498, 12.419, 6.993], [13.504, 0.871, 4.767], [7.625, 4.519, 3.033], [8.525, 12.602, 12.415], [10.642, 6.779, 4.149], [12.47, 2.671, 6.254], [4.495, 8.683, 1.144], [6.528, 12.819, 7.636], [0.212, 11.064, 13.38], [4.443, 12.732, 9.105], [7.247, 2.464, 10.79]], "Sb": [[12.199, 8.771, 1.44], [9.705, 3.415, 11.65], [7.061, 3.179, 8.138], [2.384, 0.043, 12.641], [10.805, 5.531, 1.328], [1.453, 0.463, 8.422], [3.372, 4.718, 1.722], [13.588, 13.251, 10.234], [8.887, 5.04, 5.319], [3.449, 3.955, 8.208], [8.343, 10.908, 8.195], [10.508, 0.485, 12.805], [13.568, 8.461, 12.973], [8.205, 0.753, 7.042], [11.299, 9.23, 11.326], [8.398, 11.265, 0.747], [14.025, 5.722, 4.12], [12.089, 12.876, 3.068], [1.09, 6.048, 0.436], [2.88, 8.234, 8.6], [10.358, 2.67, 4.604], [0.616, 13.395, 0.915], [12.152, 5.518, 11.131], [10.214, 13.906, 8.919], [13.376, 3.109, 10.013], [2.025, 4.826, 12.07], [12.911, 4.294, 13.724], [10.549, 0.934, 1.771], [9.706, 4.17, 8.768], [0.68, 6.672, 10.325], [4.022, 5.1, 5.64], [4.889, 12.649, 13.33], [13.375, 1.214, 12.267], [11.77, 11.822, 12.674]], "Se": [[13.368, 8.921, 6.105], [8.223, 13.803, 2.294], [8.827, 3.627, 1.088], [3.754, 0.8, 9.956], [5.839, 3.947, 12.364], [1.485, 11.891, 11.387], [3.213, 7.555, 2.801], [13.761, 13.033, 6.457], [3.81, 9.303, 11.388], [5.946, 10.035, 2.562], [10.397, 8.174, 8.042], [6.049, 2.845, 3.575], [9.546, 8.991, 3.93], [2.454, 12.165, 7.947], [6.744, 0.27, 12.292], [13.467, 2.414, 1.988], [4.602, 13.676, 2.344], [4.72, 9.892, 7.735], [6.407, 7.587, 5.504], [9.109, 8.775, 13.742], [8.229, 6.841, 10.668], [10.224, 12.566, 4.976], [2.499, 7.232, 6.119], [13.28, 9.852, 9.674], [3.74, 1.061, 5.812], [6.867, 6.537, 1.927], [6.219, 12.065, 5.348], [3.053, 2.364, 0.428], [0.109, 9.601, 2.922], [2.419, 11.539, 4.538], [3.067, 10.513, 0.436]]}}, "run_times": ["melt and quench on a learned NEP in LAMMPS, and an anneal on PET-MAD-S 1.6, 6 runs (100 atoms): 986 to 1,136 s each on 4 vCPUs (AMD EPYC).", "r²SCAN+rVV10 relaxation in VASP, 6 runs (100 atoms): 330 to 997 s each on 16 vCPUs (AMD EPYC, Intel Xeon).", "r²SCAN response to a field in VASP, 4 runs (100 atoms): 2,647 to 3,670 s each on 16 vCPUs (AMD EPYC).", "r²SCAN+rVV10 elastic constants in VASP, 6 runs (100 atoms): 804 to 1,261 s each on 16 vCPUs (AMD EPYC, Intel Xeon).", "HSE06 levels in VASP, 4 runs (100 atoms): 147 to 191 s each on 16 vCPUs (AMD EPYC, Intel Xeon).", "r²SCAN optical spectrum in VASP, 4 runs (100 atoms): 525 to 797 s each on 16 vCPUs (AMD EPYC, Intel Xeon).", "r²SCAN+rVV10 force constants in VASP, 2 runs (100 atoms): 482 to 731 s each on 16 vCPUs (AMD EPYC)."]}